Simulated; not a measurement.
{"formula": "CsMnZrF7", "space_group": "Cmcm", "property": "phonon spectrum", "method": {"name": "harmonic phonons by finite displacements in r²SCAN+U", "program": "Our DFT code for the forces and phonopy 4.13 for the interpolation, with our own scripts for the force constants and sums", "known_error": "In our tests of r²SCAN, 11 of 136 crystals with a measured structure had an imaginary mode, and in 7 crystals whose lowest mode was at 20i to 73i cm⁻¹, VASP's lay within 9 cm⁻¹ of it."}, "notes": ["The force constants are from frozen waves at 8 distinct wavevectors, on a superlattice that is at least 13 Å across.", "Its magnetic state has less symmetry than its space group, as has any distortion that comes with it, which can split modes, and where it makes two kinds of one named point, the softer is listed.", "The LO–TO splitting is from Born charges and ε∞ found by perturbation theory in our DFT code with PBEsol+U, on the crystal as relaxed in PBEsol+U, with a U of 3.9 eV on Mn, so the longitudinal modes and the highest frequency are less sure than the rest.", "The zone's boundary is listed only where a wave doubles the cell.", "The dispersion's lines are in the reciprocal axes of the conventional cell, and run from Γ up to the wave that doubles the primitive cell. A point with * is interpolated, which is least sure for the lowest branches, and can make a real mode imaginary. At ζ = 0 the longitudinal modes have their shift for that direction. The moments make some equivalent directions unlike. Each line is only one of those, and its indices don't say which.", "A negative frequency is an imaginary one.", "Wavevectors q are in the reciprocal axes of the conventional cell. After ≡ comes the shortest equivalent one.", "The remaining notes are on the crystal's structure and ground state.", "In our tests on five chlorides and bromides, the gap in r²SCAN with a U was up to 1.5 eV too narrow. We have tested no fluoride, whose gap may be several eV too narrow.", "r²SCAN+U can choose the wrong magnetic order, or give one to a crystal that really has none."], "caution": "Some of these results are doubtful; see the notes after them.", "structure": {"cell": {"a": 6.652, "b": 11.301, "c": 8.406}, "sites": [["Cs", "4a", 0, 0, 0], ["Mn", "4c", 0, 0.3108, 0.25], ["Zr", "4c", 0, 0.6897, 0.25], ["F", "4c", 0, 0.507, 0.25], ["F", "8f", 0, 0.3037, 0.5075], ["F", "8g", 0.184, 0.843, 0.25], ["F", "8g", 0.1985, 0.1448, 0.25]], "relaxed_in": "r²SCAN+U (U = 1.7 eV on Mn)", "starting_structure": "a guess, made by putting other elements into another crystal's structure, and relaxing or resizing it with learned potentials"}, "values": {"has_imaginary_modes": true, "most_imaginary_frequency_cm-1": -16, "most_imaginary_at": "q = (1, 0, 0) ≡ (0, 1, 0)", "highest_frequency_cm-1": 569, "optical_frequencies_at_gamma_cm-1": [15, 37, 48, 62, 63, 79, 85, 90, 93, 103, 104, 106, 113, 115, 121, 123, 124, 131, 135, 146, 152, 156, 157, 175, 176, 182, 200, 206, 208, 211, 244, 254, 264, 277, 294, 295, 300, 303, 307, 333, 333, 374, 376, 376, 377, 396, 397, 431, 450, 453, 455, 456, 472, 484, 514, 560, 568], "frequencies_at_zone_boundary_cm-1": {"q = (1, 0, 0) ≡ (0, 1, 0)": [-16, 30, 47, 64, 68, 68, 70, 76, 78, 82, 90, 96, 97, 101, 109, 112, 112, 115, 118, 127, 133, 137, 148, 155, 156, 156, 164, 172, 179, 198, 199, 208, 238, 243, 263, 267, 270, 276, 283, 286, 311, 323, 335, 339, 376, 377, 382, 392, 409, 445, 451, 457, 457, 458, 465, 488, 506, 512, 561, 566], "q = (1/2, 1/2, 0)": [7, 40, 46, 54, 58, 66, 68, 73, 78, 93, 101, 106, 108, 112, 117, 118, 123, 126, 132, 133, 134, 140, 156, 158, 164, 172, 183, 186, 195, 197, 205, 208, 214, 214, 228, 230, 280, 283, 285, 288, 303, 305, 323, 333, 368, 376, 399, 400, 421, 436, 444, 458, 460, 461, 462, 475, 510, 551, 558, 565], "q = (0, 0, 1/2)": [27, 27, 46, 46, 49, 49, 71, 71, 75, 75, 82, 82, 105, 105, 122, 122, 124, 124, 125, 125, 141, 141, 152, 152, 157, 157, 180, 180, 192, 192, 207, 207, 226, 226, 273, 273, 285, 285, 295, 295, 302, 302, 333, 333, 375, 375, 377, 377, 397, 397, 441, 441, 452, 452, 472, 472, 550, 550, 567, 567], "q = (1/2, 1/2, 1/2)": [31, 31, 55, 55, 65, 65, 76, 76, 89, 89, 109, 109, 115, 115, 119, 119, 121, 121, 135, 135, 148, 148, 160, 160, 168, 168, 188, 188, 196, 196, 200, 200, 212, 212, 251, 251, 253, 253, 289, 289, 304, 304, 324, 324, 371, 371, 396, 396, 422, 422, 444, 444, 458, 458, 475, 475, 548, 548, 562, 562], "q = (1, 0, 1/2) ≡ (0, 1, 1/2)": [36, 36, 58, 58, 71, 71, 76, 76, 80, 80, 94, 94, 111, 111, 114, 114, 118, 118, 121, 121, 140, 140, 148, 148, 159, 159, 162, 162, 196, 196, 226, 226, 226, 226, 255, 255, 270, 270, 279, 279, 318, 318, 337, 337, 377, 377, 383, 383, 420, 420, 452, 452, 457, 457, 472, 472, 534, 534, 562, 562]}, "dispersion_cm-1": {"(ζ, 0, 0)": {"ζ = 0": [0, 0, 0, 15, 37, 62, 63, 67, 79, 85, 91, 93, 103, 104, 106, 113, 115, 123, 124, 126, 131, 135, 146, 156, 157, 169, 175, 176, 182, 200, 206, 208, 211, 244, 254, 267, 277, 295, 300, 303, 307, 311, 333, 335, 376, 376, 377, 396, 397, 411, 431, 453, 455, 456, 472, 484, 514, 537, 560, 568], "ζ = 1/2*": [10, 38, 46, 48, 58, 64, 77, 84, 85, 93, 94, 105, 107, 108, 116, 118, 121, 121, 130, 134, 134, 141, 158, 158, 166, 171, 183, 186, 195, 198, 202, 213, 214, 216, 225, 237, 276, 286, 287, 288, 296, 303, 322, 336, 366, 379, 397, 402, 418, 438, 445, 455, 459, 463, 468, 471, 524, 537, 557, 566], "ζ = 1": [-16, 30, 47, 64, 68, 68, 70, 76, 78, 82, 90, 96, 97, 101, 109, 112, 112, 115, 118, 127, 133, 137, 148, 155, 156, 156, 164, 172, 179, 198, 199, 208, 238, 243, 263, 267, 270, 276, 283, 286, 311, 323, 335, 339, 376, 377, 382, 392, 409, 445, 451, 457, 457, 458, 465, 488, 506, 512, 561, 566]}, "(0, ζ, 0)": {"ζ = 0": [0, 0, 0, 15, 37, 48, 62, 63, 79, 85, 91, 102, 104, 105, 106, 113, 115, 121, 123, 124, 131, 135, 146, 152, 156, 171, 176, 182, 190, 200, 206, 208, 211, 244, 254, 264, 277, 294, 295, 303, 307, 316, 333, 333, 374, 376, 377, 382, 397, 431, 450, 453, 455, 456, 472, 482, 484, 533, 564, 568], "ζ = 1/2*": [-4, 31, 35, 48, 55, 58, 62, 71, 73, 75, 95, 96, 96, 105, 108, 114, 115, 116, 121, 128, 134, 135, 147, 153, 156, 168, 173, 174, 182, 199, 203, 207, 225, 244, 258, 265, 276, 285, 287, 298, 308, 322, 334, 337, 371, 375, 377, 391, 411, 431, 454, 455, 456, 456, 468, 481, 496, 525, 561, 568], "ζ = 1": [-16, 30, 47, 64, 68, 68, 70, 76, 78, 82, 90, 96, 97, 101, 109, 112, 112, 115, 118, 127, 133, 137, 148, 155, 156, 156, 164, 172, 179, 198, 199, 208, 238, 243, 263, 267, 270, 276, 283, 286, 311, 323, 335, 339, 376, 377, 382, 392, 409, 445, 451, 457, 457, 458, 465, 488, 506, 512, 561, 566]}, "(0, 0, ζ)": {"ζ = 0": [0, 0, 0, 15, 37, 48, 62, 63, 81, 85, 91, 93, 103, 104, 106, 113, 115, 121, 123, 124, 131, 135, 146, 152, 156, 157, 175, 176, 182, 206, 207, 211, 244, 249, 264, 268, 277, 294, 295, 300, 303, 307, 333, 333, 374, 376, 376, 377, 396, 397, 431, 450, 453, 456, 472, 484, 514, 560, 564, 568], "ζ = 1/4*": [20, 20, 25, 44, 47, 52, 58, 67, 75, 82, 86, 95, 96, 110, 112, 118, 120, 124, 125, 128, 136, 136, 140, 154, 156, 159, 172, 177, 182, 207, 209, 212, 233, 238, 268, 273, 276, 294, 295, 298, 303, 303, 333, 333, 374, 376, 377, 377, 396, 397, 434, 451, 453, 454, 466, 480, 530, 562, 563, 568], "ζ = 1/2": [27, 27, 46, 46, 49, 49, 71, 71, 75, 75, 82, 82, 105, 105, 122, 122, 124, 124, 125, 125, 141, 141, 152, 152, 157, 157, 180, 180, 192, 192, 207, 207, 226, 226, 273, 273, 285, 285, 295, 295, 302, 302, 333, 333, 375, 375, 377, 377, 397, 397, 441, 441, 452, 452, 472, 472, 550, 550, 567, 567]}}, "density_of_states": {"bin_width_cm-1": 40, "percent_of_modes": [3, 11, 14, 13, 8, 8, 6, 7, 3, 6, 4, 9, 2, 3, 3], "percent_imaginary": 0.1}, "mean_frequency_cm-1": null, "zero_point_energy_meV_per_atom": null, "vibrational_entropy_J_per_K_mol_atoms": null, "isochoric_heat_capacity_J_per_K_mol_atoms": null}, "ground_state": {"method": "r²SCAN+U", "program": "our DFT code", "energy_above_hull_meV_per_atom": 0, "magnetic_order": "antiferromagnetic", "kind_of_order_is_decided_in_this_method": false}, "notes_on_the_results": {"notes": ["There are imaginary modes at 1 of the 8 wavevectors that were calculated. The lowest calculated mode is 16i cm⁻¹ at the zone-boundary point q = (1, 0, 0) ≡ (0, 1, 0). It has 76% of its kinetic energy on Cs and 24% on F, and moves the atoms mostly along a. Cs moves furthest. So the crystal would probably distort at 0 K, unless zero-point motion prevents it. Heat can make such a structure stable, which harmonic phonons can't show.", "The optical frequencies at Γ are without the shift of the longitudinal modes, which takes none above the highest.", "The sums over the modes don't count as values, since they need every mode to be real. With every imaginary mode, which is 0.1% of all, taken as a real one of the same size, the sums over the zone give a mean frequency of 241 cm⁻¹, a zero-point energy of 44.9 meV per atom, and at 298 K an entropy of 29.1 and a heat capacity of 21.7 J/(K·mol of atoms). The lowest gap in the spectrum runs from 343 to 359 cm⁻¹.", "The forces are those of its calculated antiferromagnetic order at 0 K.", "The remaining notes are on the crystal's structure and ground state.", "The magnetic order is undecided, since the lowest states are too close to rank with confidence.", "The gap depends on the order: in r²SCAN+U and on the same k-points, another state, with a net moment of 5.0 μB per formula unit, has a gap that is 0.28 eV narrower."]}, "run_times": {"this_property": ["Our DFT code, r²SCAN+U single point, 286 runs (spin-polarised): from 22 s (40 atoms, 32 k-points) to 4.5 min (80 atoms, 16 k-points) on 16 vCPUs, summing to 9.1 h.", "Our DFT code, PBEsol+U single point, 2 runs (40 atoms, spin-polarised): 20 s (72 k-points) and 22 s (18 k-points) on 16 vCPUs.", "Our DFT code, PBEsol+U relaxation (40 atoms, 18 k-points, spin-polarised, 5 steps): 19 s on 16 vCPUs (Intel Xeon).", "Our DFT code, PBEsol+U single point with band energies, 2 runs (40 atoms, 72 k-points, spin-polarised): 60 s (bands at 25 k-points) and 3.1 min (bands at 81 k-points) on 16 vCPUs (Intel Xeon).", "Our DFT code, PBEsol+U DFPT permittivity and Born charges with their ground state (40 atoms, 18 k-points, further k-points of its own for the field's response, spin-polarised): 1.8 min on 16 vCPUs (Intel Xeon).", "phonopy, phonon spectrum and thermal properties from given force constants (20 atoms): 11 s on 4 vCPUs (AMD EPYC).", "phonopy, phonon density of states from given force constants (20 atoms): 5 s on 4 vCPUs (AMD EPYC).", "phonopy, phonon dispersion from given force constants (20 atoms): 2 s on 4 vCPUs (AMD EPYC).", "Together these used 147 vCPU-hours."]}}